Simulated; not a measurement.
{"formula": "K2BaPb4", "space_group": "C2/c", "property": "relaxed structure and formation energy", "method": {"name": "r²SCAN", "program": "our DFT code", "known_error": "On alloys and other crystals with few anions or none in our tests, it missed measured formation enthalpies by 0.05 eV per atom and volumes by 1.5% on average. Its competing phases and elements may have used any of our builds. Put on one zero, their energies agreed within 0.13 meV per atom in nine of ten, but about one magnetic run in fifty ended in another state."}, "notes": ["A learned potential took the relaxation's first steps, and DFT finished it. No distortion of lower symmetry was looked for, except any that an order of spins or orbitals brings, so the crystal may be unstable against one.", "The hull is built from a list of measured and predicted phases of these elements, in the same method. Most of those were relaxed by a learned potential and then loosely by DFT, which in a few left the potential's cell as it was.", "Without spin–orbit coupling, which lowers free atoms of Tl, Pb, Bi and Po, the cohesive energy is too high.", "A label such as Pb1 counts that element's sites, in the structure's order.", "The formation energy is relative to bcc K, bcc Ba and fcc Pb.", "Our list of phases has no other structure of this formula, so none was compared."], "caution": "Some of these results are doubtful; see the notes after them.", "structure": {"cell": {"a": 21.093, "b": 7.249, "c": 7.02, "beta": 95.08}, "sites": [["K", "8f", 0.1989, 0.0761, 0.1834], ["Ba", "4e", 0, 0.2754, 0.25], ["Pb", "8f", 0.0734, 0.222, 0.7779], ["Pb", "8f", 0.1479, 0.4765, 0.5217]], "relaxed_in": "r²SCAN", "before_relaxation": {"source": "a calculated one from the Alexandria database", "space_group": "C2/c", "cell": {"a": 21.145, "b": 7.39, "c": 6.996, "beta": 92.71}, "sites": [["K", "8f", 0.2008, 0.0961, 0.218], ["Ba", "4e", 0, 0.2833, 0.25], ["Pb", "8f", 0.0741, 0.2149, 0.7662], ["Pb", "8f", 0.1471, 0.4856, 0.5099]]}}, "values": {"formation_energy_eV_per_atom": -0.471, "energy_above_hull_meV_per_atom": 17, "cohesive_energy_eV_per_atom": 2.61, "band_gap_eV": 0.0, "states_at_fermi_level_per_eV_per_atom": null, "unenhanced_sommerfeld_coefficient_mJ_per_K2_per_mol_of_atoms": null, "density_g_per_cm3": 6.49, "volume_Å3_per_atom": 38.19, "magnetic_order": "none", "formation_energy_with_spin_orbit_eV_per_atom": -0.507, "band_gap_with_spin_orbit_eV": 0.0, "states_at_fermi_level_with_spin_orbit_per_eV_per_atom": null, "dimensions_of_bonding": 3, "is_polar": false, "nearest_neighbours_Å": {"Pb–Pb": 3.09, "K–Pb": 3.53, "Ba–Pb": 3.8}, "neighbours": {"K": "7 Pb at 3.53 to 4.28 Å, 5 K (2 at 3.68, 2 at 4.28 and 1 at 4.32 Å) and 1 Ba at 4.50 Å [2 more Pb at 5.01 to 5.11 Å]", "Ba": "12 Pb at 3.80 to 4.05 Å and 2 K at 4.50 Å", "Pb1": "3 Pb (1 at 3.09, 1 at 3.10 and 1 at 3.11 Å), 2 K at 3.53 and 3.86 Å and 4 Ba at 3.80 to 3.96 Å", "Pb2": "4 Pb (1 at 3.10, 1 at 3.11 and 2 at 3.53 Å, the nearest two 119° apart), 5 K at 3.57 to 4.28 Å and 2 Ba at 3.80 and 4.05 Å [1 more K at 5.11 Å]"}, "lowest_mixture_of_other_formulas": [{"formula": "KPb", "space_group": "I4_1/acd", "share_of_atoms": 0.571, "formation_energy_eV_per_atom": -0.368, "structure_is_from": "the Materials Project"}, {"formula": "BaPb2", "space_group": "P-3m1", "share_of_atoms": 0.429, "formation_energy_eV_per_atom": -0.648, "structure_is_by_analogy": true}], "energy_above_that_mixture_meV_per_atom": 17}, "notes_on_the_results": {"notes": ["The values with spin–orbit coupling rest on a further run, with no atom moved. All the others leave it out. In our tests on six compounds, our DFT code and VASP differed by 0.01 eV per atom on average in the coupling's effect on the formation energy. Its states at the Fermi level have no value with spin–orbit coupling, since the further runs, on their own k-points, don't agree well enough with the ground state.", "No moments survive from a start with parallel spins.", "Any gap is under 0.05 eV, as the valence and conduction bands touch or nearly do.", "With spin–orbit coupling any gap is at most 0.02 eV.", "Its bands, in r²SCAN, touch or overlap only slightly, and that functional can close a real gap.", "No value is given for the states at the Fermi level or the Sommerfeld coefficient, since the k-mesh may be too coarse for them."]}, "run_times": {"relaxation_and_ground_state": ["The learned potential PET-MAD, first guess at the structure, which DFT may not use (14 atoms): 11 s on 4 vCPUs (AMD EPYC).", "Our DFT code, r²SCAN single point, 3 runs (14 atoms): from 19 s (24 k-points, light settings) to 34 s (24 k-points, spin-polarised, light settings) on 4 vCPUs, summing to 73 s.", "Our DFT code, r²SCAN relaxation, 3 runs (14 atoms): from 13 s (36 k-points, 9 steps) to 40 s (75 k-points, 8 steps) on 16 vCPUs, summing to 67 s.", "Our DFT code, r²SCAN single point with band energies, 3 runs (14 atoms, 48 k-points): from 7 s (bands at 36 k-points) to 26 s (bands at 45 k-points) on 16 vCPUs, summing to 44 s.", "Our DFT code, r²SCAN single point with density of states (14 atoms, 36 k-points, 288-point k-mesh for the density of states): 30 s on 16 vCPUs (Intel Xeon).", "Our DFT code, r²SCAN+SOC single point with density of states (14 atoms, 36 k-points, 288-point k-mesh for the density of states): 8.1 min on 16 vCPUs (Intel Xeon).", "Our DFT code, r²SCAN+SOC single point with band energies (14 atoms, 36 k-points, bands at 12 k-points): 28 s on 16 vCPUs (Intel Xeon).", "Together these used 3.0 vCPU-hours."]}}